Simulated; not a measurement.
{"formula": "LaSc2Ru", "space_group": "P4/mmm", "property": "Mössbauer parameters", "of": {"nucleus": "99Ru"}, "method": {"name": "r²SCAN", "program": "dft", "known_error": "In our tests its isomer shifts missed 11 measured ones by 0.06 mm/s on average, of a range of 1.9."}, "notes": ["The parameters are for atoms at rest. Velocities are for the γ ray of 89.4 keV. The coupling is eQVzz, for the excited level's tabulated quadrupole moment Q of +231 mb (Stone, IAEA, INDC(NDS)-0833, 2021).", "The isomer shift is against Ru metal, from the density at the nucleus by a straight line that is fitted to the measured shifts of 11 sites. Four of those are complex ions, which we calculated in salts of our own choice. We haven't compared this nucleus's calculated couplings with measured ones."], "values": {"sites": {"Ru": {"isomer_shift_mm_per_s": -0.02, "quadrupole_coupling_mm_per_s": 0.5, "Vzz_1e21_V_per_m2": 6.44, "asymmetry": 0, "Vzz_axis": "along c"}}}, "structure": {"cell": {"a": 3.273, "c": 8.835}, "sites": [["La", "1a", 0, 0, 0], ["Sc", "2h", 0.5, 0.5, 0.33], ["Ru", "1b", 0, 0, 0.5]], "relaxed_in": "r²SCAN", "starting_structure": "a calculated one from the Alexandria database"}, "ground_state": {"method": "r²SCAN", "program": "dft", "energy_above_hull_meV_per_atom": 41, "magnetic_order": "none"}, "notes_on_the_results": {"notes": ["By Löwdin's projections, Ru's d orbitals hold 7.58 electrons, and dxy + dx²−y² − (dxz + dyz)/2 − dz² is −0.12, with z along the axis of Vzz. These counts move charge from anions to cations, so they compare only between sites with like neighbours, and to about 0.03 electron. A positive imbalance makes Vzz more positive, but uneven p orbitals, which aren't counted, often outweigh it."]}, "run_times": {"this_property": ["r²SCAN single point with electric field gradients (4 atoms, 10,368 k-points): 15 s on 16 vCPUs (AMD EPYC).", "r²SCAN single point with electric field gradients (4 atoms, 4,056 k-points): 30 s on 4 vCPUs (AMD EPYC).", "r²SCAN single point (4 atoms, 2,250 k-points): 20 s on 4 vCPUs (AMD EPYC).", "Together these used 7.3 vCPU-minutes."]}}